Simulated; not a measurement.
{"material": "amorphous Ti₀.₈Y₀.₂O₁.₉ on monolayer MoS₂", "family": "amorphous insulators on monolayer channels", "design": {"channel": "MoS2", "host": "Ti", "guest": "Y", "share": 0.2, "nitrogen": 0}, "what": "one periodic stack of amorphous Ti₀.₈Y₀.₂O₁.₉ and monolayer MoS₂, with two interfaces", "formula": "Mo12Ti32Y8H8O80S24", "method": "A stack is periodic, with one perfect trigonal prismatic sheet of 12 formula units between the two faces of a film of the insulator. The film was melted and quenched alone by the learned potential PET-MAD, with every mass set to 25 u, and four hydrogens on each face, which extra anions balance (two H₂O in an oxide). Restraints kept it within 21 Å, the anions apart, and each hydrogen on an anion near its face. That potential, with D3's dispersion, laid the sheet on the film and set the stack's height. Then r²SCAN+rVV10 relaxed its atoms for up to about eight steps at Γ, and r²SCAN at one other k-point lined up the sheet and the film's middle by the potentials at their atoms. The insulator's edges are medians over 6 cells of the glass alone, which PET-MAD quenched and r²SCAN relaxed. They are from PBE0 with 1/ε∞ of exact exchange, in one snapshot of PET-MAD's zero-point and 300 K vibrations. The sheet is cut from the 2H crystal, as r²SCAN+rVV10 relaxes that. Its edges are the free sheet's in HSE06, each moved as spin–orbit coupling moves r²SCAN's. The code is our DFT code, but for the crystal, the spin–orbit shifts and the glass's ε∞, which are VASP's.", "check_against_measurements": {"summary": "This method failed its check, against 20 barriers for holes by photoemission on MoS₂ and WS₂ of one or more layers. A change of insulator was 1.31 eV off (root mean square), where 0.5 was allowed and predicting no change gives 1.28. The values were 1.0 eV off, and the worst, one each of TiO₂ and ZnO, 2.5 eV. Three changes of channel on silica were 0.95 eV off, against 0.57. Six conduction edges by internal photoemission were from 0.4 eV too low to 1.4 eV too high. These figures are from before hydrogen was tethered to the anions in the melt. The channel's gap, which the barrier for electrons subtracts, is unchecked, as are the density, the permittivity and the bonds.", "properties": {}}, "caveats": ["The barriers rest on the dipoles of the film's faces, which the potential and the assumed amount of hydrogen set, and the standard errors leave that out. The potential feels no long-range field, and nothing keeps a film unpolarised. So a stack's barriers are for the film's middle, between faces whose own can differ by 2 eV. An insulator that is grown on a sheet may meet it quite differently, and its screening of the sheet's gap isn't included.", "A stack has a gap if r²SCAN gives it over 0.3 eV at its one k-point. The others are averaged in, and the mean is unsound if they are the majority.", "By our own rule, a cell is partly crystallised if its cations' strongest Bragg peak is over half a perfect crystal's. Glassy ones have 0.15 to 0.4 of it, and some lie between.", "The hybrid's gaps of these glasses can miss those of real films by about 2 eV either way. Silica's is 9.9 eV against a measured 8.9 (Afanas'ev and Stesmans, 2000).", "The quick quench leaves defects in some films, such as molecules of water, or silicon with under four anions."], "against_photoemission": "This very pair wasn't compared. In the check's TiO₂ on monolayer MoS₂, the barrier for holes is within 0.1 eV of one group's measured value. In the check's TiO₂ on multilayer MoS₂, the barrier for holes is 2.49 eV above one group's measured value. Those two groups' measurements conflict by about 2.5 eV, once the calculated change with thickness is allowed for. This design may miss by another amount.", "this_stack": {"electron_barrier_ev": 0.904, "hole_barrier_ev": 1.932, "r2scan_gap_at_one_k_point_ev": 2.054}, "mean_of_all_stacks": {"electron_barrier_ev": 1.047, "hole_barrier_ev": 1.788, "percent_with_a_gap": 100.0}, "partly_crystallised": false, "strongest_bragg_peak_of_the_cations": 0.23, "closest_pair_across_without_hydrogen": {"atoms": "S–O", "angstrom": 2.83}, "hydrogens_on_no_anion": 0, "oxygens_with_two_or_more_hydrogens": 1, "quench_ps": 14.4, "structure_from_learned_potential": {"lattice_angstrom": [[11.0, 0.0, 0.0], [-5.5, 9.526, 0.0], [0.0, 0.0, 24.181]], "sites_fractional": [["Mo", 0.1425, 0.6776, 0.054], ["S", 0.8083, 0.3453, 0.9911], ["S", 0.8095, 0.3458, 0.1193], ["Mo", 0.3082, 0.0103, 0.0548], ["S", 0.9733, 0.6766, 0.9897], ["S", 0.975, 0.6785, 0.1177], ["Mo", 0.1417, 0.1773, 0.0549], ["S", 0.8047, 0.8448, 0.9919], ["S", 0.8089, 0.8446, 0.1196], ["Mo", 0.308, 0.5106, 0.055], ["S", 0.9738, 0.1767, 0.9909], ["S", 0.9761, 0.179, 0.1193], ["Mo", 0.4739, 0.8439, 0.0556], ["S", 0.1427, 0.5105, 0.99], ["S", 0.1421, 0.5116, 0.1188], ["Mo", 0.4729, 0.3425, 0.0553], ["S", 0.1423, 0.0112, 0.9903], ["S", 0.1412, 0.0103, 0.1186], ["Mo", 0.6397, 0.6777, 0.0558], ["S", 0.3078, 0.3443, 0.9908], ["S", 0.3071, 0.3439, 0.1194], ["Mo", 0.8074, 0.0112, 0.0558], ["S", 0.4745, 0.6784, 0.9912], ["S", 0.4732, 0.6771, 0.1199], ["Mo", 0.6417, 0.1777, 0.0553], ["S", 0.3098, 0.8452, 0.9903], ["S", 0.3068, 0.8438, 0.1191], ["Mo", 0.8076, 0.5105, 0.0548], ["S", 0.4757, 0.1771, 0.9909], ["S", 0.4739, 0.1766, 0.1195], ["Mo", 0.9744, 0.8449, 0.054], ["S", 0.6386, 0.5104, 0.9915], ["S", 0.6409, 0.5102, 0.1194], ["Mo", 0.9758, 0.3451, 0.0547], ["S", 0.6405, 0.0098, 0.9917], ["S", 0.6407, 0.0111, 0.12], ["O", 0.2432, 0.9676, 0.8352], ["O", 0.2881, 0.7452, 0.8328], ["O", 0.7044, 0.5164, 0.8671], ["Ti", 0.0965, 0.6873, 0.5287], ["O", 0.1217, 0.682, 0.4447], ["O", 0.5157, 0.0325, 0.5145], ["O", 0.3455, 0.5589, 0.3933], ["O", 0.5385, 0.3859, 0.7803], ["Y", 0.9005, 0.4845, 0.4182], ["Ti", 0.3214, 0.5584, 0.5565], ["O", 0.2427, 0.3108, 0.789], ["O", 0.7332, 0.0267, 0.4691], ["Y", 0.6766, 0.6105, 0.7475], ["O", 0.1674, 0.2488, 0.686], ["Y", 0.9972, 0.2094, 0.7556], ["O", 0.0954, 0.3116, 0.4101], ["O", 0.6243, 0.4568, 0.5414], ["Ti", 0.1416, 0.9503, 0.71], ["O", 0.4392, 0.1853, 0.5686], ["O", 0.3107, 0.1414, 0.7461], ["Ti", 0.4746, 0.6752, 0.444], ["O", 0.6192, 0.6287, 0.4652], ["Ti", 0.0824, 0.2929, 0.6302], ["O", 0.4895, 0.014, 0.627], ["O", 0.0691, 0.0907, 0.8619], ["O", 0.8873, 0.7665, 0.3414], ["Ti", 0.2226, 0.4036, 0.3566], ["O", 0.3757, 0.7393, 0.6176], ["Ti", 0.3607, 0.9255, 0.7933], ["O", 0.9541, 0.3061, 0.6781], ["O", 0.4772, 0.5645, 0.6098], ["O", 0.1412, 0.0759, 0.4223], ["O", 0.9806, 0.1334, 0.4878], ["O", 0.971, 0.8165, 0.6778], ["O", 0.7958, 0.2286, 0.5577], ["O", 0.708, 0.7882, 0.7996], ["Ti", 0.0196, 0.9654, 0.3639], ["O", 0.77, 0.4373, 0.6183], ["Ti", 0.6265, 0.2697, 0.7633], ["O", 0.6718, 0.9518, 0.5901], ["O", 0.4131, 0.289, 0.4485], ["Ti", 0.511, 0.4195, 0.8556], ["O", 0.309, 0.2963, 0.3458], ["Ti", 0.9513, 0.4823, 0.7734], ["O", 0.8006, 0.0325, 0.7046], ["O", 0.1893, 0.009, 0.3309], ["Ti", 0.2396, 0.1293, 0.8238], ["O", 0.721, 0.5239, 0.4054], ["O", 0.2346, 0.0344, 0.6476], ["O", 0.9603, 0.0812, 0.3472], ["O", 0.0421, 0.6021, 0.7102], ["O", 0.7116, 0.0352, 0.3657], ["O", 0.6238, 0.7787, 0.6966], ["O", 0.3231, 0.6773, 0.7189], ["Ti", 0.8949, 0.5992, 0.6624], ["O", 0.0531, 0.6609, 0.6112], ["O", 0.9414, 0.1212, 0.6069], ["Ti", 0.4268, 0.1359, 0.64], ["O", 0.1836, 0.0664, 0.5237], ["Y", 0.8222, 0.8878, 0.6373], ["O", 0.838, 0.2659, 0.4091], ["Y", 0.2113, 0.2738, 0.4835], ["O", 0.7342, 0.1822, 0.8905], ["Ti", 0.1936, 0.6554, 0.6599], ["O", 0.5107, 0.1179, 0.8018], ["Ti", 0.9079, 0.9113, 0.8225], ["Ti", 0.7606, 0.3733, 0.5422], ["O", 0.6723, 0.3192, 0.4716], ["O", 0.8931, 0.7329, 0.7927], ["O", 0.4975, 0.1723, 0.3591], ["Ti", 0.2759, 0.816, 0.4085], ["Ti", 0.4889, 0.8969, 0.5644], ["Ti", 0.6842, 0.9217, 0.7637], ["O", 0.3694, 0.2426, 0.8741], ["O", 0.9616, 0.5645, 0.3345], ["O", 0.7941, 0.4966, 0.7294], ["Ti", 0.5877, 0.4791, 0.6134], ["O", 0.8579, 0.9053, 0.5463], ["Ti", 0.5848, 0.4333, 0.4634], ["Ti", 0.8236, 0.0661, 0.5334], ["O", 0.8877, 0.8833, 0.43], ["Y", 0.7412, 0.1545, 0.6466], ["O", 0.9867, 0.5741, 0.8396], ["Ti", 0.8834, 0.6577, 0.86], ["O", 0.5186, 0.8983, 0.7812], ["O", 0.1983, 0.3494, 0.567], ["O", 0.0475, 0.0098, 0.7655], ["O", 0.5955, 0.2058, 0.6945], ["O", 0.1102, 0.665, 0.2268], ["O", 0.1943, 0.5022, 0.6402], ["O", 0.1563, 0.4703, 0.3021], ["O", 0.2471, 0.7715, 0.3367], ["Ti", 0.7419, 0.7116, 0.403], ["O", 0.804, 0.2966, 0.7824], ["O", 0.2499, 0.8747, 0.73], ["Ti", 0.9995, 0.9416, 0.4968], ["O", 0.0018, 0.7855, 0.5098], ["Ti", 0.3352, 0.3133, 0.7246], ["O", 0.4579, 0.5426, 0.8514], ["O", 0.4689, 0.3369, 0.6605], ["Ti", 0.1192, 0.6151, 0.298], ["O", 0.2685, 0.8623, 0.5434], ["O", 0.0842, 0.4321, 0.7823], ["Ti", 0.3381, 0.0392, 0.5164], ["Ti", 0.4483, 0.6585, 0.6729], ["Ti", 0.3115, 0.1477, 0.3772], ["O", 0.8361, 0.0398, 0.8109], ["O", 0.3362, 0.0043, 0.4354], ["O", 0.7295, 0.6317, 0.6524], ["O", 0.9154, 0.5106, 0.5133], ["O", 0.4414, 0.8308, 0.4236], ["O", 0.4642, 0.745, 0.5198], ["O", 0.4341, 0.521, 0.7256], ["Y", 0.5917, 0.0895, 0.4261], ["Ti", 0.89, 0.137, 0.4105], ["O", 0.6131, 0.7473, 0.3807], ["O", 0.366, 0.5015, 0.4922], ["Y", 0.3092, 0.5615, 0.7963], ["O", 0.1791, 0.5792, 0.534], ["O", 0.9163, 0.8265, 0.8874], ["H", 0.1016, 0.7453, 0.2176], ["H", 0.6779, 0.9357, 0.3603], ["H", 0.9144, 0.6959, 0.3314], ["H", 0.545, 0.2261, 0.3269], ["H", 0.0692, 0.0929, 0.9018], ["H", 0.7796, 0.2373, 0.8578], ["H", 0.6642, 0.0946, 0.8748], ["H", 0.1952, 0.714, 0.8478]]}, "structure_after_r2scan": {"lattice_angstrom": [[11.0, 0.0, 0.0], [-5.5, 9.526, 0.0], [0.0, 0.0, 24.181]], "sites_fractional": [["Mo", 0.0706, 0.6412, 0.0496], ["S", 0.7354, 0.3082, 0.9854], ["S", 0.7367, 0.309, 0.1144], ["Mo", 0.2371, 0.9743, 0.0509], ["S", 0.9038, 0.6417, 0.985], ["S", 0.9028, 0.6408, 0.1137], ["Mo", 0.0694, 0.1419, 0.0515], ["S", 0.7354, 0.8081, 0.9853], ["S", 0.7354, 0.8072, 0.1144], ["Mo", 0.236, 0.4745, 0.0501], ["S", 0.9041, 0.141, 0.9858], ["S", 0.9015, 0.1418, 0.1151], ["Mo", 0.4029, 0.8078, 0.05], ["S", 0.0701, 0.4742, 0.9848], ["S", 0.0692, 0.4743, 0.1143], ["Mo", 0.4018, 0.3065, 0.0502], ["S", 0.0718, 0.977, 0.9876], ["S", 0.0689, 0.9735, 0.1154], ["Mo", 0.5688, 0.6411, 0.0496], ["S", 0.2349, 0.3067, 0.986], ["S", 0.2369, 0.309, 0.1153], ["Mo", 0.736, 0.9744, 0.05], ["S", 0.402, 0.6412, 0.9852], ["S", 0.4029, 0.6412, 0.1146], ["Mo", 0.5699, 0.1412, 0.0502], ["S", 0.237, 0.8089, 0.9852], ["S", 0.2366, 0.807, 0.1146], ["Mo", 0.7354, 0.474, 0.0493], ["S", 0.4027, 0.1395, 0.986], ["S", 0.4036, 0.1413, 0.1152], ["Mo", 0.9024, 0.8083, 0.0498], ["S", 0.5662, 0.4722, 0.9849], ["S", 0.5694, 0.4745, 0.114], ["Mo", 0.9027, 0.3081, 0.0496], ["S", 0.5692, 0.9742, 0.9855], ["S", 0.5695, 0.9743, 0.1147], ["O", 0.2685, 0.9873, 0.8395], ["O", 0.3103, 0.7627, 0.8356], ["O", 0.7256, 0.5244, 0.8692], ["Ti", 0.1159, 0.6955, 0.5286], ["O", 0.145, 0.6875, 0.4459], ["O", 0.5348, 0.0424, 0.516], ["O", 0.3681, 0.5695, 0.3943], ["O", 0.5591, 0.3995, 0.7816], ["Y", 0.9204, 0.4908, 0.4201], ["Ti", 0.3449, 0.5693, 0.5586], ["O", 0.26, 0.3238, 0.7909], ["O", 0.753, 0.0335, 0.4709], ["Y", 0.6954, 0.6241, 0.7485], ["O", 0.1875, 0.2569, 0.6881], ["Y", 0.0155, 0.2267, 0.7574], ["O", 0.118, 0.3243, 0.4116], ["O", 0.6444, 0.4681, 0.5425], ["Ti", 0.1623, 0.9635, 0.7131], ["O", 0.4605, 0.196, 0.5706], ["O", 0.3318, 0.1552, 0.75], ["Ti", 0.4958, 0.6864, 0.4454], ["O", 0.6425, 0.6421, 0.4674], ["Ti", 0.1065, 0.303, 0.6315], ["O", 0.5113, 0.0246, 0.6284], ["O", 0.0853, 0.1005, 0.865], ["O", 0.9124, 0.7773, 0.3455], ["Ti", 0.2441, 0.4145, 0.3578], ["O", 0.396, 0.7495, 0.6182], ["Ti", 0.3859, 0.9462, 0.7977], ["O", 0.9784, 0.3203, 0.6779], ["O", 0.4984, 0.5764, 0.6116], ["O", 0.1623, 0.0858, 0.424], ["O", 0.0027, 0.1469, 0.4887], ["O", 0.9912, 0.8256, 0.6803], ["O", 0.8155, 0.2396, 0.5584], ["O", 0.7278, 0.8024, 0.7999], ["Ti", 0.0429, 0.9782, 0.3648], ["O", 0.7887, 0.4485, 0.6198], ["Ti", 0.6531, 0.2874, 0.7638], ["O", 0.694, 0.9633, 0.5914], ["O", 0.4357, 0.3015, 0.4487], ["Ti", 0.5328, 0.4349, 0.8571], ["O", 0.3279, 0.305, 0.3471], ["Ti", 0.9734, 0.4982, 0.7751], ["O", 0.8221, 0.0458, 0.7056], ["O", 0.2123, 0.0194, 0.3329], ["Ti", 0.2565, 0.1441, 0.8267], ["O", 0.7454, 0.5371, 0.408], ["O", 0.2567, 0.0452, 0.6504], ["O", 0.9859, 0.0955, 0.3475], ["O", 0.0629, 0.6148, 0.7104], ["O", 0.7321, 0.0425, 0.3675], ["O", 0.645, 0.7902, 0.6977], ["O", 0.3403, 0.6909, 0.7187], ["Ti", 0.9161, 0.6135, 0.6637], ["O", 0.0707, 0.6708, 0.6117], ["O", 0.9618, 0.1329, 0.6083], ["Ti", 0.4485, 0.1469, 0.642], ["O", 0.2058, 0.0797, 0.5249], ["Y", 0.8423, 0.8997, 0.6383], ["O", 0.8572, 0.2719, 0.412], ["Y", 0.2342, 0.2867, 0.4841], ["O", 0.7487, 0.1639, 0.8909], ["Ti", 0.2115, 0.6617, 0.6593], ["O", 0.5427, 0.1379, 0.8054], ["Ti", 0.9254, 0.9227, 0.8242], ["Ti", 0.7792, 0.3833, 0.5439], ["O", 0.6932, 0.3299, 0.4729], ["O", 0.9119, 0.7456, 0.7954], ["O", 0.5192, 0.18, 0.3606], ["Ti", 0.2959, 0.8252, 0.4088], ["Ti", 0.5103, 0.9077, 0.5662], ["Ti", 0.7041, 0.936, 0.7644], ["O", 0.3882, 0.2608, 0.8753], ["O", 0.9813, 0.5707, 0.3368], ["O", 0.8151, 0.5109, 0.7317], ["Ti", 0.6082, 0.4889, 0.615], ["O", 0.8837, 0.9187, 0.5475], ["Ti", 0.6073, 0.446, 0.4646], ["Ti", 0.8464, 0.0767, 0.5347], ["O", 0.9063, 0.9044, 0.4302], ["Y", 0.7646, 0.168, 0.6475], ["O", 0.0096, 0.5913, 0.8411], ["Ti", 0.9018, 0.6693, 0.863], ["O", 0.5354, 0.9079, 0.7797], ["O", 0.2215, 0.3604, 0.5679], ["O", 0.0671, 0.0231, 0.7677], ["O", 0.6175, 0.218, 0.6958], ["O", 0.1122, 0.6598, 0.2278], ["O", 0.2213, 0.5118, 0.6413], ["O", 0.1762, 0.4787, 0.3035], ["O", 0.2669, 0.7793, 0.3373], ["Ti", 0.7648, 0.7252, 0.406], ["O", 0.8304, 0.3089, 0.7795], ["O", 0.2708, 0.8918, 0.7359], ["Ti", 0.024, 0.9561, 0.4963], ["O", 0.0268, 0.7987, 0.5054], ["Ti", 0.355, 0.3257, 0.7279], ["O", 0.4862, 0.5618, 0.8493], ["O", 0.4902, 0.3488, 0.6627], ["Ti", 0.1361, 0.6216, 0.299], ["O", 0.2878, 0.8719, 0.5457], ["O", 0.1092, 0.4512, 0.7822], ["Ti", 0.3573, 0.0468, 0.5178], ["Ti", 0.4682, 0.6712, 0.6744], ["Ti", 0.3344, 0.1589, 0.3786], ["O", 0.8549, 0.0545, 0.8125], ["O", 0.355, 0.0128, 0.437], ["O", 0.7496, 0.6435, 0.6534], ["O", 0.9354, 0.5216, 0.515], ["O", 0.4623, 0.8412, 0.4245], ["O", 0.4867, 0.7562, 0.5214], ["O", 0.453, 0.5348, 0.7273], ["Y", 0.6139, 0.0998, 0.4278], ["Ti", 0.9104, 0.1432, 0.4118], ["O", 0.6353, 0.7579, 0.382], ["O", 0.3887, 0.5138, 0.4936], ["Y", 0.3329, 0.5835, 0.7982], ["O", 0.2014, 0.5921, 0.5369], ["O", 0.9288, 0.8381, 0.8892], ["H", 0.0327, 0.662, 0.2124], ["H", 0.6974, 0.9423, 0.363], ["H", 0.9375, 0.7065, 0.3342], ["H", 0.5618, 0.222, 0.3258], ["H", 0.0865, 0.087, 0.9047], ["H", 0.6903, 0.1866, 0.868], ["H", 0.7822, 0.1187, 0.8653], ["H", 0.2158, 0.7296, 0.8496]]}, "definitions": "The barrier for holes is the channel's valence edge less the insulator's, and that for electrons is the insulator's conduction edge less the channel's. By our own rule, the glass's valence edge passes over one filled level for every 20 anions, which in oxides usually puts it 0.2 to 0.7 eV under the highest, and with nitrogen can put it further. Its conduction edge passes over up to as many empty levels that are spread over fewer than ten atoms.", "run_times": ["r²SCAN and HSE06 on the channel in our DFT code, 2 runs (3 to 12 atoms): 8 to 30 s each on 16 vCPUs (AMD EPYC, Intel Xeon).", "melt, quench and vibrations of the glass with PET-MAD, 6 runs (116 atoms): 1,840 to 1,941 s each on 4 vCPUs (AMD EPYC).", "r²SCAN relaxation of the glass in our DFT code, 6 runs (116 atoms): 172 to 366 s each on 16 vCPUs (AMD EPYC).", "levels of the glass in our DFT code, once with HSE06 and twice with dielectric-dependent PBE0, 6 runs (116 atoms): 298 to 775 s each on 16 vCPUs (AMD EPYC, Intel Xeon).", "melt and quench of the film with PET-MAD, 16 runs (128 atoms): 1,854 to 2,181 s each on 4 vCPUs (AMD EPYC).", "relaxation of the sheet on the film with PET-MAD and D3, 16 runs (164 atoms): 467 to 1,077 s each on 4 vCPUs (AMD EPYC).", "r²SCAN+rVV10 relaxation of the stack in our DFT code, 16 runs (164 atoms): 61 to 167 s each on 16 vCPUs (AMD EPYC, Intel Xeon)."]}